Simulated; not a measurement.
{"series": "Core levels after adsorption of ammonia and the primary amines, RNH2, on bare Ir(111)", "what_changes": "the group R", "about": "These values are gathered from the members' own records, and the series may have further members that aren't given here. A pair of members is compared in the methods that have both. The methods disagree on it if two put it in opposite orders, each by more than any stated margin, and it's otherwise too close to tell if one is within that margin. Signs are counted likewise. A percentage is null where the mean size is within the margin. Agreement between methods doesn't show that they're right.", "quantities": [{"quantity": "N 1s binding energy from the Fermi level, in eV", "methods_and_checks": ["Plane-wave PAW DFT in VASP 6.6.1, as the difference of total energies with and without a core hole, corrected on a surface for the hole's periodic images. Each functional takes the same structure, which r²SCAN+rVV10 in our DFT code relaxed, mostly from a learned potential's proposal. Each element's binding energies are tied to one measured line, so the functionals' agreement on their size shows little, and it's their changes between members that test them. The runs have a frozen core, and on our test molecules r²SCAN's 2p shifts of Al, Si, P and S were on average 6 to 7% larger than all-electron PySCF's, by up to 0.6 eV, and some metals' were off by as large a share or more. A small shift whose initial- and final-state parts nearly cancel can be off by a larger one. A member with unlike atoms of an element gives the sort that its note names. Unless the quantity names an element, that atom can be of another element from one member to the next, as the one that binds comes first. Outside metals each face has its own zero, its vacuum level, so a change of binding energy between faces includes that of their potentials, and spectra wouldn't show it as it stands. Members can differ in their site and coverage, and their own records have the known errors."], "members": [{"member": "NH3", "note": "1s of N in NH3, bonded to 3 H, and to Ir of the surface", "r²SCAN": 400.11, "RPBE": 400.12, "PBEsol": 400.06}, {"member": "MeNH2", "note": "1s of N in MeNH2, bonded to 2 H and C, and to Ir of the surface; its sort is unchecked against measurements", "r²SCAN": 399.94, "RPBE": 399.98, "PBEsol": 399.96}, {"member": "tBuNH2", "note": "1s of N in tBuNH2, bonded to 2 H and C, and to Ir of the surface; its sort is unchecked against measurements", "r²SCAN": 399.52, "RPBE": 399.57, "PBEsol": 399.54}, {"member": "aniline", "note": "1s of N in aniline, bonded to 2 H and C, and to Ir of the surface; its sort is unchecked against measurements", "r²SCAN": 400.32, "RPBE": 400.32, "PBEsol": 400.35}], "agreement": {"margin": 0.1, "all methods": {"on_each_member's_sign": {"agree": 4, "disagree": 0}, "on_each_pair's_order": {"agree": 5, "disagree": 0, "too_close_to_tell": 1}}, "RPBE against r²SCAN": {"on_each_member's_sign": {"agree": 4, "disagree": 0}, "on_each_pair's_order": {"agree": 6, "disagree": 0}, "mean_difference": 0.025, "mean_absolute_difference_as_percent_of_the_mean_size": 0.0, "mean_absolute_difference_in_changes_between_members_as_percent_of_their_mean_size": 7.0}, "PBEsol against r²SCAN": {"on_each_member's_sign": {"agree": 4, "disagree": 0}, "on_each_pair's_order": {"agree": 5, "disagree": 0, "too_close_to_tell": 1}, "mean_difference": 0.005, "mean_absolute_difference_as_percent_of_the_mean_size": 0.0, "mean_absolute_difference_in_changes_between_members_as_percent_of_their_mean_size": 9.3}}}, {"quantity": "shift of the named atom's line from the free molecule's, in eV", "methods_and_checks": ["Plane-wave PAW DFT in VASP 6.6.1, as the difference of total energies with and without a core hole, corrected on a surface for the hole's periodic images. Each functional takes the same structure, which r²SCAN+rVV10 in our DFT code relaxed, mostly from a learned potential's proposal. Each element's binding energies are tied to one measured line, so the functionals' agreement on their size shows little, and it's their changes between members that test them. The runs have a frozen core, and on our test molecules r²SCAN's 2p shifts of Al, Si, P and S were on average 6 to 7% larger than all-electron PySCF's, by up to 0.6 eV, and some metals' were off by as large a share or more. A small shift whose initial- and final-state parts nearly cancel can be off by a larger one. A member with unlike atoms of an element gives the sort that its note names. Unless the quantity names an element, that atom can be of another element from one member to the next, as the one that binds comes first. Outside metals each face has its own zero, its vacuum level, so a change of binding energy between faces includes that of their potentials, and spectra wouldn't show it as it stands. Members can differ in their site and coverage, and their own records have the known errors."], "members": [{"member": "NH3", "note": "1s of N in NH3, bonded to 3 H, and to Ir of the surface; counted from free NH3's N bonded to 3 H", "r²SCAN": 0.15, "RPBE": -0.05, "PBEsol": 0.19}, {"member": "MeNH2", "note": "1s of N in MeNH2, bonded to 2 H and C, and to Ir of the surface; counted from free MeNH2's N bonded to 2 H and C; its sort is unchecked against measurements", "r²SCAN": 0.41, "RPBE": 0.25, "PBEsol": 0.45}, {"member": "tBuNH2", "note": "1s of N in tBuNH2, bonded to 2 H and C, and to Ir of the surface; counted from free tBuNH2's N bonded to 2 H and C; its sort is unchecked against measurements", "r²SCAN": 0.55, "RPBE": 0.43, "PBEsol": 0.61}, {"member": "aniline", "note": "1s of N in aniline, bonded to 2 H and C, and to Ir of the surface; counted from free aniline's N bonded to 2 H and C; its sort is unchecked against measurements", "r²SCAN": 0.6, "RPBE": 0.47, "PBEsol": 0.68}], "agreement": {"margin": 0.1, "all methods": {"on_each_member's_sign": {"agree": 3, "disagree": 0, "too_close_to_tell": 1}, "on_each_pair's_order": {"agree": 5, "disagree": 0, "too_close_to_tell": 1}}, "RPBE against r²SCAN": {"on_each_member's_sign": {"agree": 3, "disagree": 0, "too_close_to_tell": 1}, "on_each_pair's_order": {"agree": 5, "disagree": 0, "too_close_to_tell": 1}, "mean_difference": -0.153, "mean_absolute_difference_as_percent_of_the_mean_size": 35.7, "mean_absolute_difference_in_changes_between_members_as_percent_of_their_mean_size": 18.1}, "PBEsol against r²SCAN": {"on_each_member's_sign": {"agree": 4, "disagree": 0}, "on_each_pair's_order": {"agree": 5, "disagree": 0, "too_close_to_tell": 1}, "mean_difference": 0.055, "mean_absolute_difference_as_percent_of_the_mean_size": 12.9, "mean_absolute_difference_in_changes_between_members_as_percent_of_their_mean_size": 9.4}}}, {"quantity": "shift from the substrate's own line, of a surface atom that the species has changed, in eV", "methods_and_checks": ["Plane-wave PAW DFT in VASP 6.6.1, as the difference of total energies with and without a core hole, corrected on a surface for the hole's periodic images. Each functional takes the same structure, which r²SCAN+rVV10 in our DFT code relaxed, mostly from a learned potential's proposal. Each element's binding energies are tied to one measured line, so the functionals' agreement on their size shows little, and it's their changes between members that test them. The runs have a frozen core, and on our test molecules r²SCAN's 2p shifts of Al, Si, P and S were on average 6 to 7% larger than all-electron PySCF's, by up to 0.6 eV, and some metals' were off by as large a share or more. A small shift whose initial- and final-state parts nearly cancel can be off by a larger one. A member with unlike atoms of an element gives the sort that its note names. Unless the quantity names an element, that atom can be of another element from one member to the next, as the one that binds comes first. Outside metals each face has its own zero, its vacuum level, so a change of binding energy between faces includes that of their potentials, and spectra wouldn't show it as it stands. Members can differ in their site and coverage, and their own records have the known errors."], "members": [{"member": "NH3", "note": "4f7/2 of surface Ir bonded to 9 Ir, and to N of the species", "r²SCAN": -0.07, "RPBE": -0.09, "PBEsol": -0.08}, {"member": "MeNH2", "note": "4f7/2 of surface Ir bonded to 9 Ir, and to N of the species; its sort is unchecked against measurements", "r²SCAN": -0.08, "RPBE": -0.09, "PBEsol": -0.08}, {"member": "tBuNH2", "note": "4f7/2 of surface Ir bonded to 9 Ir, and to N of the species; its sort is unchecked against measurements", "r²SCAN": -0.14, "RPBE": -0.15, "PBEsol": -0.14}, {"member": "aniline", "note": "4f7/2 of surface Ir bonded to 9 Ir, and to 2 C of the species; its sort is unchecked against measurements", "r²SCAN": -0.16, "RPBE": -0.15, "PBEsol": -0.16}], "agreement": {"margin": 0.1, "all methods": {"on_each_member's_sign": {"agree": 2, "disagree": 0, "too_close_to_tell": 2}, "on_each_pair's_order": {"agree": 0, "disagree": 0, "too_close_to_tell": 6}}, "RPBE against r²SCAN": {"on_each_member's_sign": {"agree": 2, "disagree": 0, "too_close_to_tell": 2}, "on_each_pair's_order": {"agree": 0, "disagree": 0, "too_close_to_tell": 6}, "mean_difference": -0.0075, "mean_absolute_difference_as_percent_of_the_mean_size": 11.1, "mean_absolute_difference_in_changes_between_members_as_percent_of_their_mean_size": null}, "PBEsol against r²SCAN": {"on_each_member's_sign": {"agree": 2, "disagree": 0, "too_close_to_tell": 2}, "on_each_pair's_order": {"agree": 0, "disagree": 0, "too_close_to_tell": 6}, "mean_difference": -0.0025, "mean_absolute_difference_as_percent_of_the_mean_size": 2.2, "mean_absolute_difference_in_changes_between_members_as_percent_of_their_mean_size": null}}}, {"quantity": "C 1s binding energy from the Fermi level, in eV", "methods_and_checks": ["Plane-wave PAW DFT in VASP 6.6.1, as the difference of total energies with and without a core hole, corrected on a surface for the hole's periodic images. Each functional takes the same structure, which r²SCAN+rVV10 in our DFT code relaxed, mostly from a learned potential's proposal. Each element's binding energies are tied to one measured line, so the functionals' agreement on their size shows little, and it's their changes between members that test them. The runs have a frozen core, and on our test molecules r²SCAN's 2p shifts of Al, Si, P and S were on average 6 to 7% larger than all-electron PySCF's, by up to 0.6 eV, and some metals' were off by as large a share or more. A small shift whose initial- and final-state parts nearly cancel can be off by a larger one. A member with unlike atoms of an element gives the sort that its note names. Unless the quantity names an element, that atom can be of another element from one member to the next, as the one that binds comes first. Outside metals each face has its own zero, its vacuum level, so a change of binding energy between faces includes that of their potentials, and spectra wouldn't show it as it stands. Members can differ in their site and coverage, and their own records have the known errors."], "members": [{"member": "MeNH2", "note": "1s of C in MeNH2, bonded to 3 H and N; its sort is unchecked against measurements", "r²SCAN": 285.58, "RPBE": 285.59, "PBEsol": 285.48}, {"member": "tBuNH2", "note": "1s of C in tBuNH2, bonded to N and 3 C; its sort is unchecked against measurements", "r²SCAN": 286.1, "RPBE": 286.13, "PBEsol": 286.13}, {"member": "aniline", "note": "1s of C in aniline, bonded to 2 C and N, and to Ir of the surface; its sort is unchecked against measurements", "r²SCAN": 285.75, "RPBE": 285.74, "PBEsol": 285.87}], "agreement": {"margin": 0.1, "all methods": {"on_each_member's_sign": {"agree": 3, "disagree": 0}, "on_each_pair's_order": {"agree": 3, "disagree": 0}}, "RPBE against r²SCAN": {"on_each_member's_sign": {"agree": 3, "disagree": 0}, "on_each_pair's_order": {"agree": 3, "disagree": 0}, "mean_difference": 0.01, "mean_absolute_difference_as_percent_of_the_mean_size": 0.0, "mean_absolute_difference_in_changes_between_members_as_percent_of_their_mean_size": 7.7}, "PBEsol against r²SCAN": {"on_each_member's_sign": {"agree": 3, "disagree": 0}, "on_each_pair's_order": {"agree": 3, "disagree": 0}, "mean_difference": 0.0167, "mean_absolute_difference_as_percent_of_the_mean_size": 0.0, "mean_absolute_difference_in_changes_between_members_as_percent_of_their_mean_size": 42.3}}}]}